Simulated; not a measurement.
{"formula": "K3NpS4", "space_group": "P2/c", "property": "relaxed structure and formation energy", "method": {"name": "r²SCAN+rVV10", "program": "dft", "known_error": "On compounds of Pa to Cm in our tests, with or without rVV10, it missed over 50 measured formation enthalpies by 0.07 to 0.08 eV per atom and 147 volumes by 2.2% on average."}, "notes": ["A learned potential took the relaxation's first steps, and DFT finished it. No distortion of lower symmetry was looked for, except any that an order of spins or orbitals brings, so the crystal may be unstable against one.", "The values with spin–orbit coupling rest on a further run, with no atom moved and the spins started along c. All the others leave it out. With Pa to Cm we haven't tested the coupling's effect on the formation energy against measurement, and it can differ much between functionals and between programs.", "The hull is built from a list of measured and predicted phases of these elements, in the same method. Most of those were relaxed by a learned potential and then loosely by DFT, which in a few left the potential's cell as it was.", "In our tests the cohesive energies of Th to Cm missed by up to 1 eV per atom.", "A label such as K1 counts that element's sites, in the structure's order.", "The formation energy is relative to bcc K, α-Np and orthorhombic S₈.", "Our list of phases has no other structure of this formula, so none was compared.", "A partly filled 5f shell has several states in r²SCAN, and a calculation can end in one that is up to 0.1 eV per atom above the lowest, with another gap and another ranking of the magnetic orders.", "The moments on neptunium are the spins alone, without the orbital moment, which opposes the spin and is usually as large or larger. The real moments on neptunium, and their order, may be quite different, or they may vanish.", "Neptunium has no stable isotope, so this crystal is radioactive.", "r²SCAN+rVV10 can choose the wrong magnetic order, or give one to a crystal that really has none."], "caution": "Some of these results are doubtful; see the notes after them.", "values": {"formation_energy_eV_per_atom": -1.562, "energy_above_hull_meV_per_atom": 44, "cohesive_energy_eV_per_atom": 4.06, "band_gap_eV": 0.66, "gap_is_direct": false, "least_direct_gap_eV": 0.7, "density_g_per_cm3": 3.58, "volume_Å3_per_atom": 27.97, "magnetic_order": "antiferromagnetic", "kind_of_order_is_decided_in_this_method": false, "net_moment_μB_per_formula_unit": 0.0, "formation_energy_with_spin_orbit_eV_per_atom": -1.572, "band_gap_with_spin_orbit_eV": 0.6, "dimensions_of_bonding": 3, "is_polar": false, "nearest_neighbours_Å": {"Np–S": 2.56, "K–S": 3.03}, "neighbours": {"K1": "6 S (2 at 3.05, 2 at 3.07 and 2 at 3.41 Å) [KS₆ octahedron, uneven bonds, angles 75 to 106°]", "K2": "6 S (2 at 3.03, 2 at 3.47 and 2 at 3.49 Å, the nearest two 160° apart) [KS₆ octahedron, uneven bonds, angles 70 to 103°]", "K3": "6 S (2 at 3.10, 2 at 3.11 and 2 at 3.14 Å) [KS₆ octahedron, angles 72 to 107°]", "Np": "6 S (2 at 2.56, 2 at 2.68 and 2 at 2.70 Å) [NpS₆ octahedron, angles 80 to 95°]", "S1": "1 Np at 2.56 Å and 5 K at 3.03 to 3.49 Å", "S2": "2 Np at 2.68 and 2.70 Å (100° apart) and 4 K at 3.07 to 3.47 Å"}, "lowest_mixture_of_other_formulas": [{"formula": "K2NpS3", "space_group": "C2/m", "share_of_atoms": 0.75, "formation_energy_eV_per_atom": -1.769, "structure_is_from": "Alexandria"}, {"formula": "K2S2", "space_group": "P-62m", "share_of_atoms": 0.25, "formation_energy_eV_per_atom": -1.119, "structure_is_from": "the Materials Project"}], "energy_above_that_mixture_meV_per_atom": 44}, "structure": {"cell": {"a": 7.688, "b": 8.676, "c": 7.122, "beta": 109.63}, "sites": [["K", "2e", 0, 0.1151, 0.25], ["K", "2e", 0, 0.6136, 0.25], ["K", "2f", 0.5, 0.3857, 0.25], ["Np", "2f", 0.5, 0.8795, 0.25], ["S", "4g", 0.2799, 0.3258, 0.5431], ["S", "4g", 0.3076, 0.1009, 1]], "relaxed_in": "r²SCAN+rVV10", "before_relaxation": {"source": "a calculated one from the Alexandria database", "space_group": "P2/c", "cell": {"a": 7.794, "b": 8.794, "c": 7.218, "beta": 109.6}, "sites": [["K", "2e", 0, 0.1164, 0.25], ["K", "2e", 0, 0.6217, 0.25], ["K", "2f", 0.5, 0.3847, 0.25], ["Np", "2f", 0.5, 0.8824, 0.25], ["S", "4g", 0.2832, 0.3219, 0.5483], ["S", "4g", 0.3099, 0.0976, 0.9995]]}}, "notes_on_the_results": {"notes": ["Through its 6 S, Np shares edges with 2 Np. That count leaves out K.", "The relaxed crystal is itself among the listed phases, one from Alexandria.", "The magnetic order is undecided, since the lowest states are too close to rank with confidence.", "Its gap is called direct or indirect in the zone of the magnetic cell, which is twice as large as the crystal's primitive cell and folds its bands. r²SCAN puts the filled 5f levels of neptunium too high and the empty ones too low, so the real gap may be much wider than r²SCAN's.", "Spin–orbit coupling changes the gap by at most a third, and on average narrows the direct gaps by under a third of the least one, so the bands are taken not to be inverted by it. Its band edges weren't searched for again with spin–orbit coupling, so its gap with that may be too wide."]}, "run_times": {"relaxation_and_ground_state": ["The learned potential PET-OMat, first guess at the structure, which DFT may not use (16 atoms): 5 s on 4 vCPUs (AMD EPYC).", "r²SCAN+rVV10 single point, 19 runs (spin-polarised): from 16 s (16 atoms, 24 k-points) to 4.8 min (64 atoms, 9 k-points, light settings) on 16 vCPUs, summing to 18 min.", "r²SCAN+rVV10 single point (16 atoms, 36 k-points, light settings): 32 s on 4 vCPUs (Intel Xeon).", "r²SCAN+rVV10 relaxation (16 atoms, 48 k-points, spin-polarised, 7 steps): 3.3 min on 16 vCPUs (Intel Xeon).", "r²SCAN+rVV10 single point with band energies, 4 runs (32 atoms, spin-polarised): from 2.0 min (18 k-points, bands at 13 k-points) to 9.5 min (60 k-points, bands at 82 k-points) on 16 vCPUs (Intel Xeon), summing to 21 min.", "r²SCAN+rVV10+SOC single point with band energies (32 atoms, 18 k-points, bands at 13 k-points): 16 min on 16 vCPUs (Intel Xeon).", "Together these used 16 vCPU-hours."]}}